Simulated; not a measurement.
{"formula": "GeTa(PO4)3", "space_group": "R3c", "property": "band gap under pressure", "method": {"name": "r²SCAN, from cells of slightly less and more volume with the shape and atoms relaxed, at 0 K", "program": "dft", "known_error": "In our tests of r²SCAN on nine mostly stiff crystals without moments, the gap's dE/d ln V was on average 1.0 eV from the measured one and its dE/dP 7 meV per GPa, though a soft crystal's error per GPa can be many times that."}, "notes": ["The slopes leave out spin–orbit coupling, which can change them.", "The remaining notes are on the crystal's structure and ground state.", "In a wide-gap oxide of Ti, V, Nb, Ta, Mo or W, the gap in r²SCAN is typically 0 to 15% below the measured edge of absorption, by our tests.", "With spin–orbit coupling a gap in r²SCAN is usually too narrow, so it needn't be nearer the real one than the gap without."], "caution": "Some of these results are doubtful; see the notes after them.", "values": {"gap_slope_with_pressure_meV_per_GPa": null, "gap_slope_with_log_volume_eV": null, "least_direct_gap_slope_with_log_volume_eV": 0.13, "hydrostatic_bulk_modulus_GPa": 92.1}, "structure": {"cell": {"a": 8.468, "c": 21.716}, "sites": [["Ge", "6a", 0, 0, -0.0006], ["Ta", "6a", 0, 0, 0.2163], ["P", "18b", 0.0222, 0.2925, 0.104], ["O", "18b", 0.0166, 0.2038, 0.7625], ["O", "18b", 0.0516, 0.2049, 0.0472], ["O", "18b", 0.1608, 0.4727, 0.8279], ["O", "18b", 0.1923, 0.4747, 0.1133]], "relaxed_in": "r²SCAN", "starting_structure": "a calculated one from the Materials Project"}, "ground_state": {"method": "r²SCAN", "program": "dft", "energy_above_hull_meV_per_atom": 0, "band_gap_eV": 4.43, "band_gap_with_spin_orbit_eV": 4.32, "magnetic_order": "none"}, "notes_on_the_results": {"notes": ["With 2% less and more volume (steps of 0.02 in ln V), and the shape and atoms relaxed, the pressure changes by +1.52 and −2.16 GPa, which is a bulk modulus of 92.1 GPa. Each 1% of volume changes a by −0.03% and c by 1.05%.", "The r²SCAN gap changes by −3 meV when squeezed and by −6 meV when stretched. Those make no single slope, as the bottom of the conduction bands moves to another k-point when stretched. The squeezed side alone gives a dE/d ln V of 0.13 eV and the stretched side −0.30, and neither counts as a result.", "The least direct gap changes by −3 meV when squeezed and by +2 meV when stretched, so its dE/d ln V is 0.13 eV and its dE/dP is −1.4 meV per GPa.", "Its elastic constants didn't settle whether the structure is mechanically stable, and these results are for it with its symmetry kept.", "A slope of under 1 eV in the volume is within the method's error, so even its sign is unsure."]}, "run_times": {"this_property": ["r²SCAN relaxation in a fixed cell, 7 runs (34 atoms, 108 k-points): from 25 s (5 steps) to 42 s (7 steps) on 16 vCPUs (AMD EPYC), summing to 3.9 min.", "r²SCAN single point with band energies, 3 runs (34 atoms, bands at 24 k-points): from 13 s to 14 s (both of those: 3×3×3 k-mesh) on 16 vCPUs (AMD EPYC), summing to 40 s.", "Together these used 73 vCPU-minutes."]}}